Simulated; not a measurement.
{"formula": "CaAg4Zn2Al", "space_group": "R-3m", "property": "orbital make-up of the electronic states", "method": {"name": "r²SCAN, with Löwdin's projections of the states", "program": "our DFT code", "known_error": "In our tests on 61 crystals, our DFT code and VASP agreed within 0.05 eV on a centre and 1 point on a share nine times in ten, but another choice of orbitals often changes a share by 10 to 60% of itself, and typically moves a centre by 0.1 eV, or by 0.3 for an early metal's d and 0.7 for a metal's p."}, "notes": ["Our DFT code projects the states on free atoms' orbitals, made orthogonal by Löwdin's method, and our own script averages over energy, so counts and shares are approximate.", "A shell's centre is the mean energy of the middle 80% of its filled states, over all its element's atoms, and its marks are the means around their 10% and 90% points. Its count includes its share of the bonds, so a formally empty shell has one too.", "In our tests against measurement (in arXiv:1505.05245 and arXiv:2007.11150), r²SCAN put the d states of Zn and Cd 1.6 to 3.2 eV too high.", "Energies are from the Fermi level, and states are counted down to −12 eV, or −17 for Zn 3d and Al 3p. A shell may have gaps between its marks, so its centre is a mean and needn't be a level. Weight in a distant band can pull a mark far out, and the centre too.", "Densities of states are of both spins, and are converged to about 5%, except beside narrow peaks and in dips. Those at the Fermi level are averaged over about 0.1 eV, so beside a steep edge they take in its tail.", "The empty d shell of Ca is projected on for the shares, and not for the counts.", "The d shell of Ca is wide enough to take in part of the neighbours' states, so its weight at the Fermi level can be too high."], "caution": "Some of these results are doubtful; see the notes after them.", "values": {"filled_shells": {"Ag 4d": {"electrons_per_atom": 9.8, "centre_eV": -5.46, "lower_mark_eV": -6.6, "upper_mark_eV": -4.6}, "Zn 3d": {"electrons_per_atom": 10.0, "centre_eV": -7.64, "lower_mark_eV": -7.8, "upper_mark_eV": -6.8}, "Al 3p": {"electrons_per_atom": 2.9, "centre_eV": -3.65, "lower_mark_eV": -7.3, "upper_mark_eV": -0.6}}, "states_at_the_fermi_level_per_eV_per_atom": 0.3, "mean_states_per_eV_per_atom_in_ranges_from_the_fermi_level": {"−1.5 to 0 eV": 0.32, "−0.3 to 0 eV": 0.3, "0 to 0.3 eV": 0.32, "0 to 1.5 eV": 0.35}, "shares_at_the_fermi_level_percent": {"Ca 3d": 21, "Al 3p": 16, "Ag 4d": 7, "the rest": 57}, "states_at_the_fermi_level_per_eV_per_atom_of_its_element": {"Ca 3d": 0.5, "Ag 4d": 0.039, "Zn 3d": 0.006, "Al 3p": 0.37}}, "structure": {"cell": {"a": 4.477, "c": 25.693}, "sites": [["Ca", "3a", 0, 0, 0], ["Ag", "6c", 0, 0, 0.1319], ["Ag", "6c", 0, 0, 0.4003], ["Zn", "6c", 0, 0, 0.2459], ["Al", "3b", 0, 0, 0.5]], "relaxed_in": "r²SCAN", "starting_structure": "a calculated one from the Alexandria database"}, "ground_state": {"method": "r²SCAN", "program": "our DFT code", "energy_above_hull_meV_per_atom": 115, "magnetic_order": "none"}, "notes_on_the_results": {"notes": ["Within 1.5 eV of the Fermi level the density of states, per eV and atom and averaged over about 0.1 eV, is highest (0.38) at +1.00 eV. Within 1.5 eV of the Fermi level it is lowest (0.29) at −0.05 eV.", "The rest of the states lies in shells that aren't named, such as most elements' outer s, or in no orbital, as between the atoms. At the Fermi level it is so large that the named shells are a poor description. Most metals' empty p shells aren't projected on, so their neighbours' counts and shares take in part of that weight."]}, "run_times": {"this_property": ["Our DFT code, r²SCAN single point with density of states, 2 runs (8 atoms, 9×9×9 k-mesh, 17×17×17 k-mesh for the density of states): 20 to 37 s each on 16 vCPUs.", "Of these, the runs added for the analysis of the shells (methods run: r²SCAN) used 9.9 vCPU-minutes.", "Of these, the runs added for the analysis of the Fermi level (methods run: r²SCAN) used 5.3 vCPU-minutes.", "A calculation may also rest on runs that weren't added for it."]}}